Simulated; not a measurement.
{"formula": "CoSn", "space_group": "P6/mmm", "property": "phonon spectrum", "method": {"name": "harmonic phonons by finite displacements in r²SCAN", "program": "The DFT code for the forces and phonopy 4.13 for the interpolation, with our own scripts for the force constants and sums", "known_error": "In our tests on crystals that r²SCAN makes magnetic metals, the highest optical frequency at Γ, without any longitudinal shift, was typically 4% from the measured one and at worst 19% (12 crystals), but it gave a stable ferromagnet (hcp Co) a large imaginary mode in two programs."}, "notes": ["The force constants are from frozen waves at 6 distinct wavevectors, on a superlattice that is at least 8 Å across. One 10.5 Å across wasn't run, since it might have passed our limits on one calculation's memory, time or number of runs.", "Its magnetic state has less symmetry than its space group, as has any distortion that comes with it, which can split modes, and where it makes two kinds of one named point, the softer is listed.", "The electrons are smeared by 0.15 eV, which weakens any anomaly that comes from the Fermi surface.", "On a superlattice under 10 Å across the displacements may be off by 5% or more, since it has few of the long waves on which they rest.", "The sums over the modes are given whether or not the crystal survives to each temperature, and leave out anharmonicity, thermal expansion, the electrons' part and the spins' part.", "The k-points can move a metal's low modes far: in our tests a denser mesh raised one by half in one metal, and made a large imaginary one real in another.", "The spectrum is that of this magnetic state, and weak moments that the real metal lacks could hide an instability.", "An instability that the Fermi surface causes between the calculated wavevectors could be missed, as could a weak one to a uniform strain.", "The Debye temperature is that of a Debye spectrum with the same mean frequency, and can lie far from the usual one, which rests on the sound waves.", "The dispersion's lines are in the reciprocal axes of the conventional cell, and run from Γ up to the wave that doubles the primitive cell. A point with * is interpolated, which is least sure for the lowest branches, and can make a real mode imaginary. On a superlattice under 10 Å across, a low mode with * can be off by half or more, as one was in our test of HfVGe. The moments make some equivalent directions unlike. Each line is only one of those, and its indices don't say which.", "The values leave out spin–orbit coupling.", "The remaining notes are on the crystal's structure and ground state.", "r²SCAN puts the magnetic metals Cr, Fe and Co too low in energy beside many of their compounds, so one that has been made can seem unstable, most of all where that element is among its competing phases. r²SCAN puts grey tin, the reference for Sn, about 0.1 eV per atom too far below white tin, the metal (against the real difference in Mehl et al., arXiv:2010.07168). So a metal's formation energy can be about 0.1 eV too high for each Sn atom, as our fit to measured intermetallics also finds, with a wide scatter. That changes its energy above the hull only where elemental Sn is a competing phase.", "r²SCAN can give a metal moments that are too large, or that the real one lacks, and can choose the wrong order."], "caution": "The crystal's structure or ground state is in some doubt; see the notes after the results.", "values": {"has_imaginary_modes": false, "highest_frequency_cm-1": 286, "optical_frequencies_at_gamma_cm-1": [103, 104, 109, 149, 150, 162, 162, 168, 169, 184, 189, 241, 254, 254, 266], "frequencies_at_zone_boundary_cm-1": {"M": [57, 75, 83, 86, 114, 114, 140, 140, 147, 162, 162, 192, 209, 214, 222, 230, 232, 238], "A": [73, 79, 89, 95, 97, 135, 136, 137, 153, 173, 177, 184, 199, 207, 213, 236, 248, 286], "L": [75, 90, 101, 107, 123, 128, 135, 142, 147, 154, 189, 195, 196, 207, 211, 213, 238, 270]}, "dispersion_cm-1": {"(ζ, 0, 0)": {"ζ = 0": [0, 0, 0, 103, 104, 109, 149, 150, 162, 162, 168, 169, 184, 189, 241, 254, 254, 266], "ζ = 1/8*": [16, 25, 42, 102, 102, 110, 142, 149, 162, 162, 165, 177, 187, 191, 237, 251, 252, 264], "ζ = 1/4*": [32, 48, 80, 94, 99, 115, 130, 148, 159, 162, 162, 191, 192, 196, 229, 243, 248, 256], "ζ = 3/8*": [47, 68, 83, 94, 106, 119, 126, 147, 149, 162, 162, 194, 203, 205, 223, 231, 242, 244], "ζ = 1/2": [57, 75, 83, 86, 114, 114, 140, 140, 147, 162, 162, 192, 209, 214, 222, 230, 232, 238]}, "(ζ, ζ, 0)": {"ζ = 0": [0, 0, 0, 103, 104, 109, 149, 150, 162, 162, 168, 169, 184, 189, 241, 254, 254, 266], "ζ = 1/6*": [49, 55, 88, 98, 102, 113, 127, 152, 156, 159, 165, 186, 196, 202, 227, 238, 246, 257], "ζ = 1/4*": [66, 77, 94, 102, 107, 112, 123, 144, 158, 165, 167, 189, 207, 212, 214, 231, 236, 251], "ζ = 1/3*": [72, 86, 99, 99, 104, 108, 135, 136, 156, 165, 188, 189, 198, 203, 224, 226, 233, 251], "ζ = 1/2": [64, 85, 86, 102, 111, 113, 142, 151, 154, 155, 168, 192, 204, 213, 214, 232, 236, 261]}, "(0, 0, ζ)": {"ζ = 0": [0, 0, 0, 103, 104, 109, 149, 150, 162, 162, 168, 169, 184, 189, 241, 254, 254, 266], "ζ = 1/8*": [26, 26, 46, 104, 105, 107, 146, 149, 150, 164, 176, 178, 184, 188, 241, 250, 253, 270], "ζ = 1/4*": [49, 50, 79, 102, 104, 118, 141, 142, 151, 151, 181, 187, 190, 196, 237, 239, 251, 277], "ζ = 3/8*": [66, 69, 88, 99, 99, 137, 138, 140, 150, 153, 179, 185, 202, 208, 218, 237, 249, 283], "ζ = 1/2": [73, 79, 89, 95, 97, 135, 136, 137, 153, 173, 177, 184, 199, 207, 213, 236, 248, 286]}}, "density_of_states": {"bin_width_cm-1": 20, "percent_of_modes": [0, 0, 2, 7, 9, 11, 11, 13, 4, 14, 12, 7, 5, 4, 0]}, "mean_frequency_cm-1": 160, "mean_frequency_by_element_cm-1": {"Co": 187, "Sn": 132}, "debye_temperature_of_the_mean_frequency_K": 306, "widest_gap_cm-1": 0, "zero_point_energy_meV_per_atom": 29.7, "vibrational_free_energy_meV_per_atom": {"50 K": 29, "100 K": 26, "200 K": 6, "298 K": -24, "600 K": -160, "1000 K": -400}, "vibrational_entropy_J_per_K_mol_atoms": {"50 K": 3.1, "100 K": 11.3, "200 K": 24.9, "298 K": 34.1, "600 K": 51.0, "1000 K": 63.6}, "isochoric_heat_capacity_J_per_K_mol_atoms": {"50 K": 7.2, "100 K": 16.3, "200 K": 22.1, "298 K": 23.6, "600 K": 24.6, "1000 K": 24.8}, "isochoric_specific_heat_at_298_K_J_per_g_K": 0.266, "mean_on_site_force_constant_N_per_m": {"Co": 131, "Sn": 141}, "rms_displacement_along_one_axis_at_298_K_Å": {"Co": 0.076, "Sn": 0.077}, "rms_displacement_along_one_axis_at_0_K_Å": {"Co": 0.042, "Sn": 0.036}, "rms_displacement_by_axis_at_298_K_Å": {"Co": {"c": 0.079, "perpendicular to c": 0.075}, "Sn": {"c": 0.076, "perpendicular to c": 0.077}}}, "measured": ["Measured: standard entropy 71.6 J/(mol K) (298 K).", "Measured: standard entropy 71.6 J/(mol K), or 35.8 J/(K·mol of atoms) (298 K)."], "structure": {"cell": {"a": 5.256, "c": 4.291}, "sites": [["Co", "3f", 0.5, 0, 0], ["Sn", "1a", 0, 0, 0], ["Sn", "2d", "1/3", "2/3", 0.5]], "relaxed_in": "r²SCAN", "starting_structure": "a calculated one from the Materials Project"}, "ground_state": {"method": "r²SCAN", "program": "dft", "energy_above_hull_meV_per_atom": 52, "magnetic_order": "antiferromagnetic"}, "notes_on_the_results": {"notes": ["The zone's boundary is listed only where a wave doubles the cell. The softest mode there has 79% of its kinetic energy on Sn and 21% on Co, and moves the atoms mostly perpendicular to c. Sn moves furthest.", "The spectrum has no gap wider than 6 cm⁻¹.", "The forces are those of its calculated antiferromagnetic order at 0 K.", "The remaining notes are on the crystal's structure and ground state.", "A non-collinear magnetic order, of which none was calculated, is likely to be lower.", "In its magnetic order, a distortion strains the crystal by up to 1.7% and shifts atoms by up to 0.02 Å, which is averaged out in the structure that is given."]}, "run_times": {"this_property": ["r²SCAN single point, 33 runs (spin-polarised): from 14 s (12 atoms, 480 k-points) to 3.2 min (24 atoms, 240 k-points) on 16 vCPUs (AMD EPYC), summing to 69 min.", "phonopy, phonon spectrum and thermal properties from given force constants (6 atoms): 1 s on 4 vCPUs (Intel Xeon).", "phonopy, phonon density of states from given force constants (6 atoms): 2 s on 4 vCPUs (AMD EPYC).", "phonopy, phonon dispersion from given force constants (6 atoms): 2 s on 4 vCPUs (AMD EPYC).", "Together these used 18 vCPU-hours."]}}